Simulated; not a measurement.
{"material": "amorphous B₆₆C₃₄ at 2.895 g/cm³", "family": "covalent amorphous films", "design": {"base": "B", "second": "C", "second_percent": 34, "third": null, "third_percent": 0, "fourth": null, "fourth_percent": 0, "packing": 105}, "nominal_atomic_percent": {"B": 66.0, "C": 34.0}, "method": "One cell of this glass, which learned potentials quenched from the melt and DFT then relaxed. One cell's values scatter about the glass's. Springs hindered gas molecules from forming while it was hot, and where there is Si they also hinder any O from bonding to C or H. The density is an input. So fast a quench leaves far more dangling bonds than a real film has, and the composition may really crystallise or unmix. VASP then calculated the cells in r²SCAN+rVV10 at one k-point, without spin. A cell counts as relaxed if no force is over 0.15 eV/Å. A learned potential proposes how the ions follow a strain or a field, and directions in which it slides are pinned. That can leave one cell's modulus a fifth too high. The moduli are Voigt's averages, an upper bound. Neighbours are counted within 0.4 Å of the sum of their covalent radii but not across four-membered rings, and their means are over the atoms other than hydrogen. The mean bond length averages each kind of bond's median, and leaves out bonds to hydrogen. The formation energy is from the elements' crystals and molecules, whose runs had their own cutoff and k-meshes, with no correction. The electrons' responses are plain r²SCAN's. The spectrum is of independent electrons on a finer mesh, with the empty bands raised by HSE06's shift. The index is at 633 nm, from ε∞ in a finite field, with that spectrum's dispersion. A defect's absorption can pull a cell's index below √ε∞.", "check_against_measurements": {"summary": "Against measurements on deposited films, at their measured densities, this method's mean error, and its root-mean-square error in a change, were: Young's modulus 15% high and 31% (9 cases, and 4 with no value); index 31% high and 76% (10 cases, and 7 with no value); dielectric constant κ 4% low and 23% (13 cases, and 1 with no value). Over amorphous materials of all sorts, they were 1% high and 2% for 50 bond lengths, and 1% high and 13% for 53 coordination numbers. The index did no better than predicting no change. No formation energy or thermal conductivity was compared.", "properties": {"Young's modulus": {"bar": "missed, with an error in a change of 31%, against a bar of 22% and 143% for predicting no change", "least_change_taken_as_resolved": "37%"}, "dielectric constant κ": {"bar": "missed, with an error in a change of 23%, against a bar of 15% and 40% for predicting no change", "least_change_taken_as_resolved": "27%"}, "mean bond length": {"bar": "missed, with an error in a change of 2.7% among films, against a bar of 2% and 22% for predicting no change", "least_change_taken_as_resolved": "4%"}, "mean coordination number": {"bar": "missed, with an error in a change of 13% (15% among films), against a bar of 10% and 69% for predicting no change", "least_change_taken_as_resolved": "17%"}}, "failed": {"refractive index": "an error in a change of 76%, against a bar of 3.5% and 18% for predicting no change"}}, "atoms_in_the_cell": {"B": 66, "C": 34}, "density_g_per_cm3": 2.895, "youngs_modulus_gpa": 520.653, "mean_coordination": 5.14, "mean_bond_length_angstrom": 1.672, "formation_energy_ev_per_atom": 0.334, "pressure_gpa": 20.3, "bulk_modulus_gpa": 319.801, "shear_modulus_gpa": 211.879, "failures": [], "structure_from_the_learned_potential": {"cubic_cell_side_angstrom": 8.633, "positions_angstrom": {"B": [[1.751, 4.628, 8.017], [0.303, 8.086, 4.866], [2.809, 0.883, 0.591], [0.48, 0.426, 6.23], [8.132, 5.534, 1.004], [0.405, 0.695, 2.135], [5.9, 6.74, 1.504], [7.101, 3.511, 4.208], [0.39, 5.255, 7.012], [3.444, 1.249, 6.827], [6.032, 0.312, 0.161], [5.499, 5.294, 6.357], [5.964, 1.952, 0.452], [1.595, 4.291, 4.803], [1.889, 1.583, 1.809], [6.2, 5.189, 8.023], [0.373, 3.058, 2.903], [2.716, 3.225, 4.03], [2.075, 2.842, 7.877], [4.605, 4.863, 4.848], [5.628, 0.227, 1.827], [7.065, 7.318, 6.875], [4.786, 1.033, 4.074], [5.426, 5.111, 1.886], [0.93, 2.097, 6.712], [3.508, 2.214, 5.313], [3.542, 7.937, 0.979], [2.794, 8.302, 6.738], [0.682, 7.613, 0.487], [7.078, 2.725, 7.088], [3.248, 0.615, 2.192], [7.607, 1.106, 6.727], [1.114, 0.767, 0.487], [8.098, 2.941, 8.594], [7.408, 7.391, 5.204], [4.172, 4.749, 0.261], [7.612, 4.311, 7.492], [1.15, 3.457, 0.511], [1.918, 0.724, 3.237], [7.716, 3.791, 5.853], [2.043, 1.076, 5.902], [0.045, 7.016, 6.363], [1.363, 6.512, 5.431], [3.093, 3.858, 5.567], [4.105, 3.941, 1.747], [5.277, 7.846, 7.57], [7.662, 0.545, 5.056], [1.249, 6.599, 2.83], [2.65, 7.812, 3.178], [8.223, 5.475, 3.733], [2.262, 8.162, 8.387], [3.287, 5.949, 6.834], [6.492, 4.858, 5.076], [4.448, 2.828, 0.158], [1.647, 3.902, 6.485], [7.591, 1.781, 3.794], [4.945, 4.06, 7.561], [6.874, 3.99, 1.905], [6.804, 2.028, 5.339], [3.151, 5.435, 2.788], [6.09, 7.813, 4.239], [5.01, 2.428, 1.863], [8.07, 7.76, 2.4], [5.61, 6.364, 3.224], [5.017, 1.745, 6.418], [8.472, 8.021, 7.733]], "C": [[2.951, 5.662, 8.345], [0.877, 8.166, 3.415], [6.892, 6.155, 4.266], [7.042, 0.04, 7.711], [3.297, 1.964, 8.234], [7.924, 1.8, 2.334], [2.799, 3.873, 2.587], [2.765, 7.021, 5.824], [7.224, 2.597, 1.202], [4.154, 6.008, 3.918], [4.682, 8.331, 4.909], [2.456, 6.793, 0.535], [0.516, 3.22, 5.605], [2.137, 1.672, 4.419], [1.092, 2.784, 4.307], [0.152, 6.674, 1.677], [6.608, 5.435, 0.889], [1.058, 5.646, 4.208], [5.184, 2.282, 4.87], [5.452, 3.66, 4.166], [1.643, 3.155, 1.905], [2.695, 6.663, 1.983], [3.546, 7.298, 4.501], [5.402, 3.725, 2.668], [5.594, 2.61, 7.558], [0.199, 4.675, 8.567], [5.879, 6.481, 7.166], [4.624, 1.145, 2.584], [0.738, 2.102, 8.305], [4.606, 0.121, 6.434], [5.039, 7.759, 0.617], [7.938, 4.181, 3.02], [4.076, 4.703, 6.357], [6.499, 7.867, 2.661]]}}, "structure_relaxed_by_dft": {"cubic_cell_side_angstrom": 8.633, "positions_angstrom": {"B": [[1.774, 4.622, 8.007], [0.3, 8.045, 4.878], [2.821, 0.895, 0.616], [0.497, 0.405, 6.287], [8.192, 5.562, 0.957], [0.411, 0.66, 2.132], [5.929, 6.709, 1.517], [7.13, 3.504, 4.236], [0.39, 5.244, 6.977], [3.393, 1.225, 6.873], [6.013, 0.309, 0.128], [5.522, 5.362, 6.254], [5.95, 1.929, 0.307], [1.645, 4.317, 4.759], [1.898, 1.598, 1.823], [6.122, 5.214, 8.088], [0.378, 3.038, 2.906], [2.752, 3.224, 4.026], [2.062, 2.843, 7.902], [4.584, 4.843, 4.811], [5.576, 0.123, 1.885], [7.045, 7.294, 6.854], [4.843, 1.058, 4.049], [5.431, 5.134, 1.841], [0.902, 2.143, 6.727], [3.448, 2.25, 5.426], [3.579, 7.946, 1.006], [2.669, 8.298, 6.76], [0.562, 7.735, 0.556], [7.033, 2.721, 7.061], [3.285, 0.664, 2.218], [7.52, 1.118, 6.723], [1.114, 0.784, 0.527], [7.951, 2.767, 8.542], [7.408, 7.393, 5.193], [4.261, 4.764, 0.238], [7.542, 4.299, 7.537], [1.122, 3.477, 0.508], [1.937, 0.734, 3.269], [7.705, 3.866, 5.884], [2.004, 1.081, 5.931], [0.012, 6.975, 6.342], [1.357, 6.507, 5.442], [3.095, 3.88, 5.553], [4.147, 3.897, 1.727], [5.29, 7.852, 7.541], [7.68, 0.542, 5.077], [1.286, 6.631, 2.828], [2.698, 7.827, 3.178], [8.237, 5.444, 3.709], [2.208, 8.12, 8.412], [3.312, 5.967, 6.821], [6.517, 4.875, 5.051], [4.416, 2.885, 0.157], [1.689, 3.888, 6.478], [7.616, 1.741, 3.841], [4.947, 4.048, 7.504], [6.891, 4.002, 1.918], [6.794, 2.035, 5.35], [3.133, 5.421, 2.804], [6.083, 7.814, 4.309], [5.239, 2.455, 1.82], [8.072, 7.704, 2.482], [5.599, 6.344, 3.219], [4.9, 1.736, 6.394], [8.466, 7.986, 7.717]], "C": [[3.004, 5.649, 8.328], [0.865, 8.169, 3.423], [6.91, 6.141, 4.207], [7.017, 0.028, 7.691], [3.281, 1.978, 8.266], [7.915, 1.748, 2.368], [2.831, 3.853, 2.569], [2.763, 7.037, 5.825], [7.144, 2.521, 1.255], [4.166, 6.02, 3.896], [4.681, 8.348, 4.904], [2.545, 6.779, 0.535], [0.5, 3.255, 5.622], [2.152, 1.685, 4.448], [1.096, 2.805, 4.31], [0.192, 6.677, 1.681], [6.677, 5.436, 0.916], [1.084, 5.665, 4.178], [5.258, 2.282, 4.85], [5.445, 3.676, 4.166], [1.63, 3.153, 1.904], [2.703, 6.641, 1.963], [3.546, 7.306, 4.487], [5.42, 3.777, 2.662], [5.522, 2.605, 7.509], [0.197, 4.714, 8.51], [5.843, 6.466, 7.188], [4.718, 1.189, 2.557], [0.694, 2.101, 8.328], [4.628, 0.144, 6.423], [5.079, 7.759, 0.644], [7.943, 4.145, 3.033], [4.108, 4.756, 6.323], [6.491, 7.84, 2.684]]}}, "run_times": ["melt and quenches on learned NEPs in LAMMPS, and an anneal on PET-MAD-S 1.6, 6 runs (100 atoms): 6,248 to 6,517 s each on 4 vCPUs (AMD EPYC).", "r²SCAN+rVV10 relaxation in VASP, 6 runs (100 atoms): 391 to 756 s each on 16 vCPUs (AMD EPYC).", "r²SCAN response to a field in VASP, with no result, 2 runs: 2,272 to 2,503 s each on 16 vCPUs (AMD EPYC).", "r²SCAN+rVV10 elastic constants in VASP, with no result, 2 runs: 192 to 501 s each on 16 vCPUs (AMD EPYC, Intel Xeon).", "HSE06 levels in VASP, 4 runs (100 atoms): 36 to 59 s each on 16 vCPUs (AMD EPYC, Intel Xeon).", "r²SCAN optical spectrum in VASP, 4 runs (100 atoms): 142 to 250 s each on 16 vCPUs (AMD EPYC).", "r²SCAN response to a field in VASP, 2 runs (100 atoms): 717 to 2,289 s each on 16 vCPUs (AMD EPYC).", "r²SCAN+rVV10 force constants in VASP (100 atoms): 550 s on 16 vCPUs (AMD EPYC).", "a step, with no result: 5,217 s on 16 vCPUs (AMD EPYC).", "r²SCAN+rVV10 elastic constants in VASP, 4 runs (100 atoms): 821 to 1,207 s each on 16 vCPUs (AMD EPYC)."]}